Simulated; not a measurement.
{"film": "amorphous In₂O₃", "defect": "one H in an oxygen vacancy", "method": "Plane-wave PAW DFT in VASP 6.6.1, with the potentials In_d, Ga_d_GW, Zn, O and H, at 450 eV, in a periodic amorphous cell of about 72 metal atoms, made self-consistent at the one k-point (¼, ¼, ¼). Each run begins with a rough one in PBEsol, which in a charged cell gives a BRMIX warning, as it starts from neutral atoms. Every run is a single point at a structure that r²SCAN relaxed in our DFT code, in a cell that a learned potential had quenched. A defect's structure is a minimum from a search about one site. It needn't be the lowest there, nor its charge the stable one. The cell has one defect for about 100 O, and a uniform background cancels any charge. Its O are matched to the perfect film's by the least movement, which also names any vacant site, and a distance from the defect is from the nearest of that site and its H. r²SCAN and LAK are meta-GGAs, and HSE06 is a screened hybrid. A shift is a core electron's binding energy, as XPS sees it, less its element's mean in the perfect cell. An initial-state shift has no hole, and is that of the depth of r²SCAN's 1s level, for the metals too. A shift with the hole comes from the cost in total energy of taking an electron from one atom's O 1s, In 3d, Ga 2p or Zn 2p shell and out of the cell, while the valence electrons relax, without spin, and the atoms and the other core electrons are held. That cost less the 1s level's depth is set against its mean over eight O, or two atoms of that metal, drawn at random from the perfect cell, and the difference is added to the initial-state shift. A defect's cell is aligned with the perfect one on the levels of the half of the atoms that lie furthest from the defect. The atoms described are any hydroxyl's O, the nearest metal to any H on metal and, where electrons are trapped, the nearby metal or pair of metals whose spheres gain most s electrons in r²SCAN. Beside an H, those must also match the metals that hold the electrons in our DFT code. If that leaves no O or no metal, the most changed one is added, which is that within 4 Å whose 1s level the defect moves most, up or down. In, Ga and Zn count as bonded to O within 2.65, 2.35 and 2.5 Å, and to H within 2.45, 2.2 and 2.25, and H to O within 1.3.", "film's_making": "The film is modelled by 7 cubic, periodic and stoichiometric cells of 180 atoms, with no surface and no hydrogen of their own. A learned potential cooled each from a melt, at 30 K/ps from 1,900 to 700 K, at no pressure. Most compositions were cooled more slowly, but those like this one then tend to crystallise. 5 more of this film's cells were dropped for beginning to crystallise. r²SCAN relaxed the cells to zero pressure, though a cube keeps a shear stress of about 1 GPa, and aged them: it put a vacancy (neutral, and +2) or a proton at each O, or a hydride beside each metal atom, relaxed, undid that and relaxed again, and kept any form that was over 0.04 eV lower with no O–O or metal–metal bond. A wider search can still find lower ones. A sputtered or ALD film isn't made so, and its structure may differ.", "known_errors": "An initial-state shift can have the wrong sign beside a defect: in our first 450 or so defects, r²SCAN's hole added 0.4 to 1.0 eV at a hydroxyl, and took 0.3 to 1.0 eV from a metal with trapped electrons, 0.2 ± 0.1 from a hydride's metal and 0.1 ± 0.2 from an O beside a vacancy. Beside a charged defect that was alone, with no free carriers, the shifts would be roughly 0.2 eV higher for each positive charge and lower for each negative one, which can be 100% of them, and that isn't added. The few drawn atoms leave the zero of the shifts with a hole unsure by about 0.04 eV, or 8% of a shift of 0.5 eV. In five defects' cells, a cutoff of 600 eV or four k-points moved r²SCAN's shifts by at most 0.01 eV, or 2% of their mean size. Between gases, such shifts were within about 5% of those of PySCF with all electrons, though each metal had only two or three gases. No larger cell was tried, and no second code has repeated a film.", "lab_check": "Against hydroxyls' measured O 1s shifts in eight crystalline hydroxides and oxyhydroxides, r²SCAN's were 14% (0.16 eV) off on average, mostly too small, which passes our bar of 25%. LAK's and HSE06's were 12% off. In amorphous InGaZnO₄, ZnGa₂O₄ and ZnAl₂O₄, seven separations of O 1s from a metal's line, less the same in that metal's own oxide, were 92% (0.23 eV) off in r²SCAN, which misses that bar, though the sources themselves scatter by 0.1 to 0.3 eV. The shifts of metal–metal bonds in GaSe and InSe had the right sign and were 33% too small, but are too few for a test. No shift at a vacancy or a hydride was checked.", "series": "XPS shifts: single H atoms in oxygen vacancies in amorphous In₂O₃", "cell": {"name": "cell 5, site 125", "atoms_with_no_defect": "In72 O108", "side_Å": 13.43, "film's_density_g/cm³": 6.77}, "charge": "+1", "hydrogen_is": "H on metal", "metals_about_the_vacant_site_in_the_perfect_film": "In4", "atoms_within_4_Å_of_the_defect_or_described_below,_by_their_numbers_in_this_cell,_xyz_in_Å": "the vacant site: -0.46 -0.64 0.97; H 179: 0.00 0.00 0.00; In 39: -1.27 1.38 0.25; In 61: 1.83 -0.73 0.26; O 155: -2.76 -0.15 0.34; In 0: -2.35 -2.23 1.08; In 10: -1.06 -0.45 3.45; O 142: -1.21 1.37 2.50; O 149: 1.82 0.30 2.02; O 77: 0.98 -2.33 -1.15; O 90: 0.25 2.86 0.83; O 139: 2.63 -0.20 -1.57; O 157: 0.10 -2.10 3.62; O 74: -1.04 2.27 -1.85; O 104: -2.12 -2.42 -1.12; O 146: 2.02 -2.74 1.14; O 129: -2.83 -1.63 3.05; O 105: -1.14 -3.88 1.45; In 52: -0.32 -1.99 -2.69; In 30: 0.93 1.97 2.85; In 27: 0.41 -3.92 0.06; O 111: -1.45 -0.45 -3.28; In 24: 0.74 3.35 -1.37; O 125: 2.57 2.57 -0.71", "atoms": [{"line": "O 1s of atom 155", "is": "the most changed O within 4 Å", "neighbours_(and_how_many_O_each_metal_has)": "In at 2.13 Å (5 O), In at 2.15 Å (6 O), In at 2.25 Å (5 O), In at 2.35 Å (6 O)", "from_the_defect_Å": 2.44, "in_the_perfect_film": "In at 2.10 Å (6 O), In at 2.11 Å (6 O), In at 2.23 Å (6 O), In at 2.32 Å (6 O)", "moved_from_there_Å": 0.28, "initial-state_shift_in_r²SCAN_eV": -0.06, "of_which_the_change_from_the_perfect_film_eV": 0.45, "shift_with_the_hole_eV": {"r²SCAN": -0.16, "LAK": -0.17, "HSE06": -0.17}}, {"line": "In 3d of atom 39", "is": "the nearest metal to an H on metal", "neighbours": "O at 2.13, 2.18, 2.20, 2.25 and 2.29 Å; H at 1.89 Å; nearest metal In at 3.21 Å", "from_the_defect_Å": 1.89, "in_the_perfect_film": "O at 2.11, 2.20, 2.20, 2.23, 2.25 and 2.35 Å; nearest metal In at 3.20 Å", "moved_from_there_Å": 0.15, "initial-state_shift_in_r²SCAN_eV": 0.15, "of_which_the_change_from_the_perfect_film_eV": 0.06, "shift_with_the_hole_eV": {"r²SCAN": -0.01, "LAK": -0.02, "HSE06": 0.0}}], "other_atoms_within_4_Å": {"columns": "the atom (and its neighbours), its distance from the defect in Å, its initial-state shift in r²SCAN, and the change in that from the perfect film, in eV", "rows": ["In 61 (5 O and 1 H, was 5 O) 1.98 0.16 0.28", "In 0 (5 O, was 6 O) 2.47 0.12 0.49", "In 10 (5 O, was 6 O) 2.56 0.15 0.39", "O 142 (In4) 2.63 0.22 0.38", "O 149 (In3) 2.68 -0.28 0.18", "O 77 (In4) 2.78 0.30 0.04", "O 90 (In4) 2.98 0.03 -0.03", "O 139 (In3) 3.06 -0.28 -0.06", "O 157 (In3) 3.08 0.03 0.29", "O 74 (In4) 3.11 0.39 0.02", "O 104 (In4) 3.21 0.08 0.14", "O 146 (In4) 3.26 0.17 0.02", "O 129 (In3) 3.30 -0.21 0.39", "O 105 (In3, was In4) 3.35 0.17 0.21", "In 52 (5 O) 3.36 -0.16 0.07", "In 30 (6 O) 3.51 0.08 0.05", "In 27 (5 O) 3.52 0.23 0.04", "O 111 (In3) 3.62 -0.14 0.06", "In 24 (6 O) 3.70 0.18 0.07", "O 125 (In3) 3.70 0.05 0.06"]}, "initial-state_shifts_in_r²SCAN_of_the_cell's_107_O": {"mean_change_from_the_perfect_film_of_the_14_within_4_Å_eV": 0.15, "greatest_eV": {"here": 0.72, "at_the_same_sites_in_the_perfect_film": 0.71}, "number_over_+0.8_eV": {"here": 0, "at_the_same_sites_in_the_perfect_film": 0}}, "rough_addition_to_the_shifts_beside_the_defect_if_it_were_alone,_with_no_background_or_free_carriers,_as_a_point_charge_in_the_film's_calculated_static_permittivity_eV": 0.16, "mean_seconds_for_one_hole_on_16_vCPUs,_with_the_last_two_starting_from_r²SCAN's_orbitals": {"the start in PBEsol": 226, "r²SCAN": 292, "LAK": 418, "HSE06": 2125}, "run_times": ["r²SCAN ground state, with core levels and field gradients, in VASP, 2 runs (180 atoms): 632 to 911 s each on 16 vCPUs (AMD EPYC).", "single points with a core hole in r²SCAN, then LAK, then HSE06, in VASP, 2 runs (180 atoms): 2,342 to 3,783 s each on 16 vCPUs (AMD EPYC, Intel Xeon).", "LAK ground state, with core levels and field gradients, in VASP (180 atoms): 703 s on 16 vCPUs (Intel Xeon).", "HSE06 ground state, with core levels and field gradients, in VASP (180 atoms): 2,941 s on 16 vCPUs (AMD EPYC)."]}